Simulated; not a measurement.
{"formula": "C11H8N2", "space_group": "Cc", "property": "effective masses", "method": {"name": "r²SCAN+rVV10 without spin–orbit coupling or phonons, as the bare bands' conductivity masses, averaged over each edge's carriers at 300 K", "program": "The DFT code and BoltzTraP2 26.3.1"}, "notes": ["A carrier's mass is the harmonic mean over directions.", "The distance to the next band is the least at one k-point, among the states within 0.1 eV of the edge.", "Values are capped at 50 mₑ. A heavier mass is only rough, and the interpolation's noise can make it far too light.", "Coordinates of k are in the reciprocal axes of the conventional cell.", "The remaining notes are on the crystal's structure and ground state.", "In a crystal of molecules, the gap in r²SCAN+rVV10 was typically 35 to 45% narrower than by G₀W₀ in our tests."], "structure": {"cell": {"a": 18.427, "b": 3.786, "c": 11.984, "beta": 111.15}, "sites": [["C", "4a", 0, 0.0675, 0], ["C", "4a", 0.0351, 0.075, 0.127], ["C", "4a", 0.107, 0.3128, 0.9797], ["C", "4a", 0.1096, 0.2113, 0.1802], ["C", "4a", 0.1457, 0.3305, 0.1036], ["C", "4a", 0.2929, 0.0809, 0.9814], ["C", "4a", 0.2982, 0.1676, 0.8708], ["C", "4a", 0.3524, 0.1586, 0.0887], ["C", "4a", 0.3641, 0.3314, 0.8655], ["C", "4a", 0.4185, 0.3245, 0.0833], ["C", "4a", 0.4249, 0.409, 0.972], ["H", "4a", 0.1357, 0.4048, 0.9203], ["H", "4a", 0.1386, 0.2209, 0.2766], ["H", "4a", 0.2042, 0.4368, 0.1389], ["H", "4a", 0.2416, 0.054, 0.4836], ["H", "4a", 0.2506, 0.1014, 0.7889], ["H", "4a", 0.3479, 0.0889, 0.1736], ["H", "4a", 0.3687, 0.398, 0.7804], ["H", "4a", 0.4984, 0.3832, 0.266], ["N", "4a", 0.0352, 0.1845, 0.9273], ["N", "4a", 0.485, 0.4302, 0.1753]], "relaxed_in": "r²SCAN+rVV10", "starting_structure": "a measured one from the Crystallography Open Database"}, "values": {"electron_mass_mₑ": 6.6, "electron_masses_by_direction_mₑ": {"along b": 3.5, "at 7° from a": 8.0, "at 7° from the normal to the ab plane": 22}, "electron_density_of_states_mass_mₑ": 7.1, "effective_density_of_conduction_states_at_300_K_per_cm3": 4.7e+20, "conduction_bottom_at": "zone-boundary point k = (0.5, 0.5, 0)", "distance_to_the_next_conduction_band_eV": 0.0, "hole_mass_mₑ": 6.0, "hole_masses_by_direction_mₑ": {"along b": 2.4, "along c": 11, "normal to the bc plane": "over 50"}, "hole_density_of_states_mass_mₑ": 6.7, "effective_density_of_valence_states_at_300_K_per_cm3": 4.4e+20, "valence_top_at": "Γ", "distance_to_the_next_valence_band_eV": 0.0}, "ground_state": {"method": "r²SCAN+rVV10", "program": "dft", "energy_above_hull_meV_per_atom": 171, "magnetic_order": "none"}, "notes_on_the_results": {"notes": ["Holes, whose edge lies at Γ: 2.44 mₑ along b, 11.2 along c and 380 normal to the bc plane, with a harmonic mean of 5.98. Their density-of-states mass, with all bands and valleys, is 6.72 mₑ. At the edge's own wavevector, the next band lies 0.07 eV lower. Among the states within 0.1 eV of the edge, that vertical distance falls to zero."], "on_the_method": {"known_error": "We have no test on crystals of molecules or on bands as narrow as its electrons' and holes', whose masses depend strongly on the functional, and whose real carriers often hop as small polarons."}}, "run_times": {"this_property": ["r²SCAN+rVV10 single point with band energies, 5 runs (42 atoms, 36 k-points): from 18 s (bands at 43 k-points) to 88 s (bands at 320 k-points) on 16 vCPUs (Intel Xeon), summing to 4.2 min.", "BoltzTraP2, band interpolation and Boltzmann transport (42 atoms, 4 bands, 272 irreducible k-points): 3 s on 4 vCPUs (AMD EPYC).", "Together these used 68 vCPU-minutes."]}}